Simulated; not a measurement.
{"formula": "Ag5Pb2O6", "space_group": "P-31m", "property": "Bader charges", "method": {"name": "r²SCAN, with Bader's analysis of the density", "program": "our DFT code", "known_error": "In our tests on over 100 crystals, our DFT code's and VASP's mean charges of an element differed by 0.01 e in the median, and by about 0.3 e at most, in perchlorates, where our DFT code's match a calculation with all the electrons."}, "notes": ["A Bader charge is not an oxidation state: in a salt it's usually smaller, and in an alloy it also counts how the atoms share the space.", "Our own script averages the atoms' charges, and gives any maximum of the density on a bond between two like atoms of a non-metal or metalloid to those atoms.", "Electrons between the atoms, as in an electride, count as an atom's unless the density has a maximum there.", "The values leave out spin–orbit coupling."], "structure": {"cell": {"a": 5.947, "c": 6.469}, "sites": [["Ag", "2e", 0, 0, 0.2253], ["Ag", "3f", 0.5, 0, 0], ["Pb", "2d", "1/3", "2/3", 0.5], ["O", "6k", 0.3783, 0, 0.3086]], "relaxed_in": "r²SCAN", "starting_structure": "a measured one from the Crystallography Open Database"}, "values": {"mean_charges_e": {"Ag": 0.51, "Pb": 1.96, "O": -1.08}, "mean_basin_volumes_Å3": {"Ag": 18.7, "Pb": 15.0, "O": 12.5}}, "ground_state": {"method": "r²SCAN", "program": "our DFT code", "energy_above_hull_meV_per_atom": 0, "magnetic_order": "none"}, "run_times": {"this_property": ["Our DFT code, r²SCAN single point with Bader charges (13 atoms, 648 k-points): 10 s on 16 vCPUs (AMD EPYC)."]}}